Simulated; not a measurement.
{"formula": "ScTaFe2", "space_group": "P4/mmm", "property": "orbital make-up of the electronic states", "method": {"name": "r²SCAN, with Löwdin's projections of the states", "program": "our DFT code", "known_error": "In our tests on 61 crystals, our DFT code and VASP agreed within 0.05 eV on a centre and 1 point on a share nine times in ten, but another choice of orbitals often changes a share by 10 to 60% of itself, and typically moves a centre by 0.1 eV, or by 0.3 for an early metal's d and 0.7 for a metal's p."}, "notes": ["Our DFT code projects the states on free atoms' orbitals, made orthogonal by Löwdin's method, and our own script averages over energy, so counts and shares are approximate.", "A shell's centre is the mean energy of the middle 80% of its filled states, over all its element's atoms, and its marks are the means around their 10% and 90% points. Its count includes its share of the bonds, so a formally empty shell has one too.", "Energies are from the Fermi level, and states are counted down to −12 eV, or −17 for Sc 3d and Ta 5d. A shell may have gaps between its marks, so its centre is a mean and needn't be a level. Weight in a distant band can pull a mark far out, and the centre too.", "Densities of states are of both spins, and are converged to about 5%, except beside narrow peaks and in dips. Those at the Fermi level are averaged over about 0.1 eV, so beside a steep edge they take in its tail.", "The rest of the states lies in shells that aren't named, such as most elements' outer s, or in no orbital, as between the atoms. Most metals' empty p shells aren't projected on, so their neighbours' counts and shares take in part of that weight.", "The d shell of Sc is wide enough to take in part of the neighbours' states, so its weight in the filled states and at the Fermi level can be too high.", "These states are calculated without spin–orbit coupling, which would split Ta 5d.", "The remaining notes are on the crystal's structure and ground state.", "r²SCAN puts the magnetic metals Cr, Fe and Co too low in energy beside many of their compounds, so one that has been made can seem unstable, most of all where that element is among its competing phases.", "r²SCAN can give a metal moments that are too large, or that the real one lacks, and can choose the wrong order."], "values": {"filled_shells": {"Sc 3d": {"electrons_per_atom": 2.0, "centre_eV": -1.82, "lower_mark_eV": -3.7, "upper_mark_eV": -0.7}, "Ta 5d": {"electrons_per_atom": 4.1, "centre_eV": -2.81, "lower_mark_eV": -4.4, "upper_mark_eV": -1.2}, "Fe 3d": {"electrons_per_atom": 7.0, "centre_eV": -1.67, "lower_mark_eV": -3.2, "upper_mark_eV": -0.7}}, "states_at_the_fermi_level_per_eV_per_atom": 0.3, "mean_states_per_eV_per_atom_in_ranges_from_the_fermi_level": {"−1.5 to 0 eV": 1.48, "−0.3 to 0 eV": 0.26, "0 to 0.3 eV": 0.35, "0 to 1.5 eV": 0.72}, "shares_at_the_fermi_level_percent": {"Fe 3d": 49, "Sc 3d": 16, "Ta 5d": 11, "the rest": 24}, "states_at_the_fermi_level_per_eV_per_atom_of_its_element": {"Sc 3d": 0.19, "Ta 5d": 0.14, "Fe 3d": 0.29}}, "structure": {"cell": {"a": 3.073, "c": 6.199}, "sites": [["Sc", "1a", 0, 0, 0], ["Ta", "1b", 0, 0, 0.5], ["Fe", "2h", 0.5, 0.5, 0.2703]], "relaxed_in": "r²SCAN", "starting_structure": "a calculated one from the Alexandria database"}, "ground_state": {"method": "r²SCAN", "program": "our DFT code", "energy_above_hull_meV_per_atom": 103, "magnetic_order": "antiferromagnetic"}, "notes_on_the_results": {"notes": ["Within 1.5 eV of the Fermi level the density of states, per eV and atom and averaged over about 0.1 eV, is highest (2.33) at −1.00 eV. It stays above half of that from −2.48 to −0.48 eV, which reaches beyond those 1.5 eV. Within 1.5 eV of the Fermi level it is lowest (0.24) at −0.15 eV."]}, "run_times": {"this_property": ["Our DFT code, r²SCAN single point with density of states (4 atoms, 864 k-points, 4,851-point k-mesh for the density of states, spin-polarised): 95 s on 4 vCPUs (AMD EPYC)."]}}